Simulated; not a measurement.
{"formula": "ScZrAg6", "space_group": "Pmm2", "property": "orbital make-up of the electronic states", "method": {"name": "r²SCAN, with Löwdin's projections of the states", "program": "our DFT code", "known_error": "In our tests on 61 crystals, our DFT code and VASP agreed within 0.05 eV on a centre and 1 point on a share nine times in ten, but another choice of orbitals often changes a share by 10 to 60% of itself, and typically moves a centre by 0.1 eV, or by 0.3 for an early metal's d and 0.7 for a metal's p."}, "notes": ["Our DFT code projects the states on free atoms' orbitals, made orthogonal by Löwdin's method, and our own script averages over energy, so counts and shares are approximate.", "A shell's centre is the mean energy of the middle 80% of its filled states, over all its element's atoms, and its marks are the means around their 10% and 90% points. Its count includes its share of the bonds, so a formally empty shell has one too.", "Energies are from the Fermi level, and states are counted down to −12 eV, or −17 for Sc 3d and Zr 4d. A shell may have gaps between its marks, so its centre is a mean and needn't be a level. Weight in a distant band can pull a mark far out, and the centre too.", "Densities of states are of both spins, and are converged to about 5%, except beside narrow peaks and in dips. Those at the Fermi level are averaged over about 0.1 eV, so beside a steep edge they take in its tail.", "The rest of the states lies in shells that aren't named, such as most elements' outer s, or in no orbital, as between the atoms. Most metals' empty p shells aren't projected on, so their neighbours' counts and shares take in part of that weight.", "The d shell of Sc is wide enough to take in part of the neighbours' states, so its weight in the filled states and at the Fermi level can be too high."], "structure": {"cell": {"a": 4.855, "b": 5.987, "c": 5.007}, "sites": [["Sc", "1a", 0, 0, 0], ["Zr", "1d", 0.5, 0.5, 0.3097], ["Ag", "1b", 0, 0.5, 0.9836], ["Ag", "1c", 0.5, 0, 0.3241], ["Ag", "2g", 0, 0.2531, 0.4912], ["Ag", "2h", 0.5, 0.246, 0.8162]], "relaxed_in": "r²SCAN", "starting_structure": "a calculated one from the Open Quantum Materials Database"}, "values": {"filled_shells": {"Sc 3d": {"electrons_per_atom": 1.9, "centre_eV": -2.11, "lower_mark_eV": -5.9, "upper_mark_eV": -0.2}, "Zr 4d": {"electrons_per_atom": 3.2, "centre_eV": -2.16, "lower_mark_eV": -6.0, "upper_mark_eV": -0.3}, "Ag 4d": {"electrons_per_atom": 9.8, "centre_eV": -5.21, "lower_mark_eV": -6.3, "upper_mark_eV": -4.1}}, "states_at_the_fermi_level_per_eV_per_atom": 0.53, "mean_states_per_eV_per_atom_in_ranges_from_the_fermi_level": {"−1.5 to 0 eV": 0.44, "−0.3 to 0 eV": 0.44, "0 to 0.3 eV": 0.57, "0 to 1.5 eV": 0.61}, "shares_at_the_fermi_level_percent": {"Zr 4d": 38, "Sc 3d": 22, "Ag 4d": 8, "the rest": 33}, "states_at_the_fermi_level_per_eV_per_atom_of_its_element": {"Sc 3d": 0.92, "Zr 4d": 1.63, "Ag 4d": 0.055}}, "ground_state": {"method": "r²SCAN", "program": "our DFT code", "energy_above_hull_meV_per_atom": 29, "magnetic_order": "none"}, "notes_on_the_results": {"notes": ["Within 1.5 eV of the Fermi level the density of states, per eV and atom and averaged over about 0.1 eV, is highest (1.33) at the upper end of that range. Within 1.5 eV of the Fermi level it is lowest (0.37) at −1.30 eV."]}, "run_times": {"this_property": ["Our DFT code, r²SCAN single point with density of states (8 atoms, 336 k-points, 2,002-point k-mesh for the density of states): 42 s on 16 vCPUs (AMD EPYC)."]}}